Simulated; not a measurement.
{"formula": "Sr2Ca3Mg4", "space_group": "P-3m1", "property": "plasma frequency and Fermi velocity", "method": {"name": "r²SCAN", "program": "The DFT code and BoltzTraP2 26.3.1", "known_error": "In our tests on 28 metals, its plasma frequencies missed the measured ones by 13% in the median and were mostly too high, most of all in the magnets Fe and FeSn, at 1.7 and 2.6 times the measured."}, "notes": ["BoltzTraP2 interpolated the bands from 1476 irreducible k-points. The sums over the Fermi surface are at 300 K, without spin–orbit coupling. The plasma frequency is Drude's, unscreened. All electrons are taken to have one mean free path λ, which isn't calculated. Correlations that make electrons heavier are left out."], "structure": {"cell": {"a": 5.837, "c": 10.79}, "sites": [["Sr", "2d", "1/3", "2/3", 0.214], ["Ca", "1a", 0, 0, 0], ["Ca", "2d", "1/3", "2/3", 0.5779], ["Mg", "2c", 0, 0, 0.3542], ["Mg", "2d", "1/3", "2/3", 0.8976]], "relaxed_in": "r²SCAN", "starting_structure": "a calculated one from the Alexandria database"}, "values": {"plasma_frequency_eV": 4.01, "rms_fermi_velocity_1e5_m_per_s": 4.96, "resistivity_times_mean_free_path_1e-16_ohm_m2": 16.1, "lowest_plasma_frequency_eV": 3.9, "highest_plasma_frequency_eV": 4.23, "resistivity_times_mean_free_path_along_best_axis_1e-16_ohm_m2": 14.9, "resistivity_times_mean_free_path_along_worst_axis_1e-16_ohm_m2": 16.8}, "ground_state": {"method": "r²SCAN", "program": "dft", "energy_above_hull_meV_per_atom": 63, "magnetic_order": "none"}, "notes_on_the_results": {"notes": ["The plasma frequency is 3.90 eV in the ab plane and 4.23 along c, with a root mean square of 4.01. On their own k-mesh, these sums have 0.89 states per eV and atom at the Fermi level.", "The resistivity times λ is 16.8 × 10⁻¹⁶ Ω m² in the ab plane and 14.9 along c, with a harmonic mean of 16.1."]}, "run_times": {"this_property": ["r²SCAN single point with band energies (9 atoms, 196 k-points, bands at 38 k-points): 22 s on 4 vCPUs (AMD EPYC).", "r²SCAN single point with band energies, 8 runs (9 atoms, 196 k-points): from 10 s (bands at 84 k-points) to 34 s (bands at 1,476 k-points) on 16 vCPUs (AMD EPYC), summing to 2.0 min.", "BoltzTraP2, band interpolation and Boltzmann transport, 5 runs (9 atoms, 8 bands): from 3 s (38 irreducible k-points) to 15 s (1,476 irreducible k-points) on 4 vCPUs (Intel Xeon), summing to 31 s.", "Together these used 36 vCPU-minutes."]}}